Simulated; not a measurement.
{"formula": "Ag3Sn2Ge3P6", "space_group": "I-43m", "property": "point defect", "of": {"defect": "Ag vacancy"}, "method": {"name": "r²SCAN supercell at one k-point, searched from several starting structures in PBEsol, corrected for its size, and set against HSE06's band edges", "program": "VASP 6.6.1, with our DFT code for the band edges and the permittivity, and pydefect 0.10.1 for the correction", "known_error": "This sort of defect wasn't checked systematically, but donors' levels deeper than 0.1 eV were 0.4 eV from measured ones on average, and anion vacancies' 0.6 eV; formation energies were 0.5 eV off for Schottky and Frenkel pairs, nearly all in halides, and a like calculation of neutral oxygen vacancies was 0.8 eV off."}, "notes": ["Charges from +3 to −1 were calculated, in a supercell of 56 atoms whose images lie 10.5 Å apart. There, at one mean-value k-point, away from Γ, VASP relaxed eight defect structures with PBEsol, and then, with r²SCAN, the best at each charge that the defect held. A relaxation stops, often at its first step in the second functional, once it is predicted to gain under 4 meV more in the first or 8 meV in the second, and that gain is counted. One that runs out of steps may have up to 50 meV left. The size correction (after Kumagai and Oba) uses a static permittivity of 19.5, from our DFT code's perturbation theory with r²SCAN. That functional gives this crystal a direct gap of only 0.35 eV, so the permittivity is a rough one, from a coarse k-mesh that avoids the points of high symmetry."], "caution": "The crystal's structure or ground state is in some doubt; see the notes after the results.", "structure": {"cell": {"a": 10.541}, "sites": [["Ag", "12e", 0.1941, 0, 0], ["Sn", "8c", 0.2064, 0.2064, 0.2064], ["Ge", "12d", 0.25, 0.5, 0], ["P", "24g", 0.1253, 0.1253, 0.6341]], "relaxed_in": "r²SCAN", "starting_structure": "a measured one from the Crystallography Open Database"}, "values": {"host_band_gap_eV": 0.5, "stable_charges": [0, -1], "transition_levels": [{"charges": "0/-1", "above_valence_band_eV": 0.02, "below_conduction_band_eV": 0.48, "kind": "shallow acceptor"}], "formation_energy_with_fermi_level_at_valence_band_top_eV": {"0": 0.31, "-1": 0.34}, "formation_energy_with_fermi_level_in_mid_gap_eV": 0.09, "growth_for_these_energies": {"favours_the_defect": "most", "chemical_potentials_from_elements_at_0_K_eV": {"Ag": -0.2}, "in_equilibrium_with": ["solid Ag₃SnP₇ from the Materials Project", "solid GeP from the Materials Project", "solid SnP from our own calculations"]}, "opposite_growth": {"chemical_potentials_from_elements_at_0_K_eV": {"Ag": 0.0}, "in_equilibrium_with": ["elemental Ag"], "adds_to_formation_energy_eV": 0.2}}, "ground_state": {"method": "r²SCAN", "program": "our DFT code", "energy_above_hull_meV_per_atom": 0, "magnetic_order": "none"}, "notes_on_the_results": {"notes": ["Aligned by the mean electrostatic potential, HSE06's valence-band top lies 0.08 eV below r²SCAN's, and its conduction-band bottom 0.09 eV above r²SCAN's, whose gap is 0.33 eV with the supercell's settings. These values leave out spin–orbit coupling, which hardly changes the ground state's gap. Unless it is said below, a deep level stays put while those edges move, so its depth changes by that edge's shift.", "The level (0/−1) is shallow: no deeper state of its hole was found by a search that began in PBEsol, and a hydrogen-like model with a calculated band mass of 0.64 free-electron masses binds it by roughly 0.023 eV.", "At a charge of −1, its 2 nearest P (at first 2.60 Å away) move about 0.1 Å inwards, its 4 nearest Ag (at first 2.89 Å away) move by under 0.05 Å on average, and its 2 nearest Sn (at first 3.08 Å away) move about 0.1 Å inwards.", "With the Fermi level less than 0.16 eV below the conduction-band bottom its energy is below zero, so it would form until it had pushed the Fermi level back.", "The remaining notes are on the crystal's structure and ground state.", "The ground state's band edges weren't searched for again with spin–orbit coupling, so its gap with that may be too wide.", "In r²SCAN, a gap as narrow as this crystal's is often half the real one, or less."]}, "run_times": {"this_property": ["Our DFT code, r²SCAN single point (28 atoms, 3×3×3 k-mesh): 25 s on 4 vCPUs (AMD EPYC).", "Our DFT code, HSE06 single point with band energies (28 atoms, 3×3×3 k-mesh, bands at 4 k-points): 2.5 min on 32 vCPUs (AMD EPYC).", "Our DFT code, r²SCAN single point with band energies (28 atoms, 32 k-points, bands at 4 k-points): 43 s on 4 vCPUs (AMD EPYC).", "Our DFT code, r²SCAN DFPT permittivity and Born charges with their ground state (28 atoms, 3×3×3 k-mesh): 13 min on 16 vCPUs (AMD EPYC).", "Our DFT code, r²SCAN DFPT Γ-point phonons with their ground state (28 atoms, 3×3×3 k-mesh): 43 min on 16 vCPUs (AMD EPYC).", "pydefect, finite-size charge corrections, 7 runs: 2 s each on 4 vCPUs (Intel Xeon), summing to 14 s.", "Its runs, timed or not, include those on the perfect crystal, and any on an element, but not those behind its hull of competing phases."]}}